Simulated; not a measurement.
{"formula": "C6H4CuNO2", "space_group": "Fdd2", "property": "refractive index and optical absorption", "method": {"name": "r²SCAN+rVV10 by independent particles, moved to HSE06's gap, without excitons, local fields, phonons or spin–orbit coupling", "program": "dft", "known_error": "In our tests on 54 crystals with direct gaps over 1.2 eV, it missed the refractive index measured below the gap by 3% on average, while Abbe numbers were about a quarter too high, and absorption near the edge was often only half the measured."}, "notes": ["Local fields, which are strong in a molecule or a molecular ion, would lower the index most along its bonds, and can halve the birefringence, though they hardly changed a carbonate's.", "The onsets share the error of HSE06's gap. In our tests on 80 compounds of Cu or Ag, HSE06 missed the measured gap by 0.35 eV on average, and was usually too narrow.", "The remaining notes are on the crystal's structure and ground state.", "r²SCAN binds monovalent Cu in oxides too weakly against divalent Cu and the metal, by about 0.1 eV for each Cu atom in our test against measurement. So it makes Cu₂O unstable against CuO and Cu, though the real one is stable.", "r²SCAN+rVV10 puts Cu's and Ag's filled d levels too high, so such a compound's gap is typically 0.6 to 1.1 eV too narrow, and can close."], "caution": "The crystal's structure or ground state is in some doubt; see the notes after the results.", "values": {"refractive_index_at_long_wavelengths": 1.9, "electronic_permittivity": 3.62, "refractive_index_at_589_nm": 2.08, "refractive_index_at_589_nm_by_polarisation": {"along a": 1.98, "along b": 2.21, "along c": 2.06}, "birefringence_at_long_wavelengths": 0.338, "birefringence_at_589_nm": 0.229, "abbe_number": null, "onset_of_direct_absorption_at_1_per_μm_eV": 2.21, "onset_above_band_gap_eV": 0.01, "onset_of_direct_absorption_at_10_per_μm_eV": 2.47, "direct_absorption_at_589_nm_per_μm": 0, "efficiency_of_an_ideal_solar_cell_0.5_μm_thick_by_direct_absorption_percent": 13.6}, "structure": {"cell": {"a": 12.194, "b": 26.51, "c": 7.177}, "sites": [["N", "16b", 0.0821, 0.0677, 0], ["H", "16b", 0.0466, 0.111, 0.2319], ["H", "16b", 0.045, 0.1925, 0.0601], ["H", "16b", 0.1165, 0.0309, 0.7508], ["H", "16b", 0.1176, 0.1087, 0.5618], ["Cu", "16b", 0.1043, 0.009, 0.1356], ["C", "16b", 0.0622, 0.1124, 0.0836], ["C", "16b", 0.0621, 0.1575, 0.9872], ["C", "16b", 0.0838, 0.1571, 0.7964], ["C", "16b", 0.0863, 0.2052, 0.6872], ["C", "16b", 0.0999, 0.0672, 0.8147], ["C", "16b", 0.1018, 0.1108, 0.7099], ["O", "16b", 0.0508, 0.2448, 0.7581], ["O", "16b", 0.1237, 0.4508, 0.7728]], "relaxed_in": "r²SCAN+rVV10", "starting_structure": "a measured one from the Crystallography Open Database"}, "ground_state": {"method": "r²SCAN+rVV10", "program": "dft", "energy_above_hull_meV_per_atom": 247, "magnetic_order": "none"}, "notes_on_the_results": {"notes": ["Every transition is moved up by 1.10 eV, which makes the least direct gap 2.20 eV, as in HSE06. That is also its band gap.", "The transition across r²SCAN+rVV10's least direct gap, at Γ, is weak: its Kane energy 2|p|²/m is 0.17 eV, as a mean over polarisations (0.48 along a, 0.03 along b and 0.00 along c). That is summed over the 2 transitions within about 0.03 eV of the lowest. No transition at that point up to 3.0 eV higher has a mean Kane energy of 1 eV.", "Some polarisation reaches 1 per μm at 2.20 eV, and at 2.41 eV all of them do, a spread of 0.21 eV. By axis, it is first reached at 2.20 eV along a, 2.30 eV along b and 2.41 eV along c.", "Up to 9 eV, the mean ε₂, smoothed by 0.1 eV, has 6 peaks, of which the lowest in energy and the most prominent are 1.2 at 2.5 eV, 4.0 at 3.7 eV, 7.7 at 6.5 eV and 3.0 at 7.7 eV.", "The mean index doesn't rise from 656 nm to 486, where it is 2.01 and 1.87, so it has no Abbe number.", "The mean indices, the absorption, its onsets and the efficiency are from n and k averaged over the three principal polarisations, whose permittivities are the eigenvalues of the complex tensor. The electronic permittivity is the mean of those eigenvalues in the static limit, and so needn't be the mean index squared.", "Sunlight (AM1.5G) offers 10.6 mA/cm² above the band gap of 2.20 eV, of which a film 500 nm thick on a mirror, with no reflection at its front, absorbs 7.8. With only the radiative loss of a perfect absorber with that gap, a film's efficiency would be 13.6%.", "The remaining notes are on the crystal's structure and ground state.", "Its volume ends 6% smaller than in the measured structure from which it began."]}, "run_times": {"this_property": ["HSE06 single point with band energies (56 atoms, 32 k-points, bands at 1 k-point): 49 s on 32 vCPUs (AMD EPYC).", "r²SCAN+rVV10 single point with independent-particle optics (56 atoms, 32 k-points, 266 bands, k·p interpolation between the k-points): 59 s on 16 vCPUs (AMD EPYC).", "r²SCAN+rVV10 single point with independent-particle optics (56 atoms, 32 k-points, 1 k-point for the optics, 68 empty bands): 62 s on 16 vCPUs (AMD EPYC).", "Together these used 58 vCPU-minutes."]}}